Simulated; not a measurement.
{"series": "CH₃OH splitting across the bonds of amorphous Zn₂SiO₄", "what_changes": "the bond", "about": "These values are gathered from the members' own records, and the series may have further members that aren't given here. A pair of members is compared in the methods that have both. The methods disagree on it if two put it in opposite orders, each by more than any stated margin, and it's otherwise too close to tell if one is within that margin. Signs are counted likewise. A percentage is null where the mean size is within the margin. Agreement between methods doesn't show that they're right.", "quantities": [{"quantity": "the lowest top over the free gas, in eV"}, {"quantity": "the barrier at the bond with the lowest top, in eV", "methods_and_checks": ["Plane-wave PAW DFT in VASP 6.6.1, at Γ, in periodic amorphous cells with no surface, which a learned potential quenched or annealed and DFT relaxed. The learned potential PET-MAD searched the bonds, and r²SCAN+rVV10 repeated a few. The other methods are single points at its structures. A molecule H–Y splits across a bond M–X, to give M–Y and X–H. It reacts, with no second one to help it, and energies have no zero-point term. A top is a path's highest saddle, and its barrier counts from the lowest minimum found before it, inside the film. A lowest value is among the few bonds that DFT repeated, and a typical one is a mean over about three near the potential's median. Energies over the free gas include the strain of making room in a cell of fixed volume, which a surface would spare, and which can outweigh the bonds' own energies in a dense film or for a large molecule. At a metal, Y usually ends among several cations, of which M is only one and needn't be the nearest, so a film's different bonds can give much the same products. In a silicate X may have no second Si, so that the reaction there cuts no bridge between two Si. These reactions missed our thin check against measurements: the lowest energies of reaction were about 1.1 eV (530%) too low, the measured ones lay between our lowest and typical ones, and one of three orders was wrong. In small molecules all four functionals put such tops about 0.2 eV (15%) under CCSD(T)'s, so their agreement doesn't bound the error. A typical value is also unsure by about 0.2 eV (11 to 27%), from the choice of bonds. In films with a metal, a harder search moved values by up to 0.4 eV (about half their size), and a large molecule's typical ones by far more."], "agreement": {"margin": 0.1, "all methods": {"on_each_pair's_order": {"agree": 1, "disagree": 0}}, "r²SCAN against r²SCAN+rVV10": {"on_each_pair's_order": {"agree": 1, "disagree": 0}, "mean_difference": 0.0, "mean_absolute_difference_as_percent_of_the_mean_size": 1.3}, "rev-vdW-DF2 against r²SCAN+rVV10": {"on_each_pair's_order": {"agree": 1, "disagree": 0}, "mean_difference": 0.075, "mean_absolute_difference_as_percent_of_the_mean_size": 10.0}, "PBE0-D3(BJ) against r²SCAN+rVV10": {"on_each_pair's_order": {"agree": 1, "disagree": 0}, "mean_difference": 0.005, "mean_absolute_difference_as_percent_of_the_mean_size": 2.0}}}, {"quantity": "the lowest energy of reaction, in eV"}, {"quantity": "a typical top over the free gas, in eV", "methods_and_checks": ["Plane-wave PAW DFT in VASP 6.6.1, at Γ, in periodic amorphous cells with no surface, which a learned potential quenched or annealed and DFT relaxed. The learned potential PET-MAD searched the bonds, and r²SCAN+rVV10 repeated a few. The other methods are single points at its structures. A molecule H–Y splits across a bond M–X, to give M–Y and X–H. It reacts, with no second one to help it, and energies have no zero-point term. A top is a path's highest saddle, and its barrier counts from the lowest minimum found before it, inside the film. A lowest value is among the few bonds that DFT repeated, and a typical one is a mean over about three near the potential's median. Energies over the free gas include the strain of making room in a cell of fixed volume, which a surface would spare, and which can outweigh the bonds' own energies in a dense film or for a large molecule. At a metal, Y usually ends among several cations, of which M is only one and needn't be the nearest, so a film's different bonds can give much the same products. In a silicate X may have no second Si, so that the reaction there cuts no bridge between two Si. These reactions missed our thin check against measurements: the lowest energies of reaction were about 1.1 eV (530%) too low, the measured ones lay between our lowest and typical ones, and one of three orders was wrong. In small molecules all four functionals put such tops about 0.2 eV (15%) under CCSD(T)'s, so their agreement doesn't bound the error. A typical value is also unsure by about 0.2 eV (11 to 27%), from the choice of bonds. In films with a metal, a harder search moved values by up to 0.4 eV (about half their size), and a large molecule's typical ones by far more."], "agreement": {"margin": 0.1, "all methods": {"on_each_pair's_order": {"agree": 1, "disagree": 0}}, "r²SCAN against r²SCAN+rVV10": {"on_each_pair's_order": {"agree": 1, "disagree": 0}, "mean_difference": 0.54, "mean_absolute_difference_as_percent_of_the_mean_size": 21.1}, "rev-vdW-DF2 against r²SCAN+rVV10": {"on_each_pair's_order": {"agree": 1, "disagree": 0}, "mean_difference": 0.41, "mean_absolute_difference_as_percent_of_the_mean_size": 16.0}, "PBE0-D3(BJ) against r²SCAN+rVV10": {"on_each_pair's_order": {"agree": 1, "disagree": 0}, "mean_difference": 0.15, "mean_absolute_difference_as_percent_of_the_mean_size": 5.9}}}, {"quantity": "a typical energy of reaction, in eV", "methods_and_checks": ["Plane-wave PAW DFT in VASP 6.6.1, at Γ, in periodic amorphous cells with no surface, which a learned potential quenched or annealed and DFT relaxed. The learned potential PET-MAD searched the bonds, and r²SCAN+rVV10 repeated a few. The other methods are single points at its structures. A molecule H–Y splits across a bond M–X, to give M–Y and X–H. It reacts, with no second one to help it, and energies have no zero-point term. A top is a path's highest saddle, and its barrier counts from the lowest minimum found before it, inside the film. A lowest value is among the few bonds that DFT repeated, and a typical one is a mean over about three near the potential's median. Energies over the free gas include the strain of making room in a cell of fixed volume, which a surface would spare, and which can outweigh the bonds' own energies in a dense film or for a large molecule. At a metal, Y usually ends among several cations, of which M is only one and needn't be the nearest, so a film's different bonds can give much the same products. In a silicate X may have no second Si, so that the reaction there cuts no bridge between two Si. These reactions missed our thin check against measurements: the lowest energies of reaction were about 1.1 eV (530%) too low, the measured ones lay between our lowest and typical ones, and one of three orders was wrong. In small molecules all four functionals put such tops about 0.2 eV (15%) under CCSD(T)'s, so their agreement doesn't bound the error. A typical value is also unsure by about 0.2 eV (11 to 27%), from the choice of bonds. In films with a metal, a harder search moved values by up to 0.4 eV (about half their size), and a large molecule's typical ones by far more."], "agreement": {"margin": 0.1, "all methods": {"on_each_pair's_order": {"agree": 0, "disagree": 0, "too_close_to_tell": 1}}, "r²SCAN against r²SCAN+rVV10": {"on_each_pair's_order": {"agree": 0, "disagree": 0, "too_close_to_tell": 1}, "mean_difference": 0.54, "mean_absolute_difference_as_percent_of_the_mean_size": 28.6}, "rev-vdW-DF2 against r²SCAN+rVV10": {"on_each_pair's_order": {"agree": 0, "disagree": 0, "too_close_to_tell": 1}, "mean_difference": 0.47, "mean_absolute_difference_as_percent_of_the_mean_size": 24.9}, "PBE0-D3(BJ) against r²SCAN+rVV10": {"on_each_pair's_order": {"agree": 0, "disagree": 0, "too_close_to_tell": 1}, "mean_difference": 0.135, "mean_absolute_difference_as_percent_of_the_mean_size": 7.2}}}]}